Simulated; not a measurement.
{"formula": "MgSb2O6", "space_group": "P4_2/mnm", "property": "core-level binding energy in X-ray photoemission", "of": {"line": "Mg 2p3/2"}, "method": {"name": "HSE06 without the valence electrons' spin–orbit coupling, with a core electron taken out of one atom in a supercell of 72 atoms, and the valence electrons relaxed (ΔSCF)", "program": "dft", "known_error": "In our tests without moments, this calculation in HSE06 missed 25 measured lines of B to Ti by 0.45 eV on average, mostly on the low side."}, "notes": ["The hole leaves the supercell charged. The DFT code adds 0.58 eV for its periodic images, with the electrons' permittivity of 3.7 to 4.0 that it gives in r²SCAN.", "Counted from the valence band's top, an energy tells as much of that top as of the atom's charge, and a spectrum that is counted from the Fermi level would lie higher.", "The energies are the calculation's own, with no measured line to set their scale. In the supercell, the DFT code's search for a lower state of the electrons was off. Satellites, vibrations and surfaces are left out.", "The remaining notes are on the crystal's structure and ground state.", "The gap in r²SCAN is typically 20 to 30% too narrow, by our tests."], "structure": {"cell": {"a": 4.668, "c": 9.264}, "sites": [["Mg", "2a", 0, 0, 0], ["Sb", "4e", 0, 0, 0.3323], ["O", "4f", 0.3101, 0.3101, 0], ["O", "8j", 0.3016, 0.3016, 0.328]], "relaxed_in": "r²SCAN", "starting_structure": "a measured one from the Crystallography Open Database"}, "values": {"binding_energy_from_the_valence_band_top_eV": 46.66, "counted_from": "the valence band's top"}, "ground_state": {"method": "r²SCAN", "program": "dft", "energy_above_hull_meV_per_atom": 0, "magnetic_order": "none"}, "notes_on_the_results": {"notes": ["The same calculation in plain r²SCAN gives 48.86 eV. Part of that difference is the core's own, and alike in all of the element's crystals."]}, "run_times": {"this_property": ["HSE06 single point (18 atoms, 36 k-points): 10 s on 16 vCPUs (AMD EPYC).", "r²SCAN DFPT permittivity and Born charges with their ground state (18 atoms, 100 k-points, further k-points of its own for the field's response): 20 s on 16 vCPUs (AMD EPYC).", "pydefect, image-charge correction: 1 s on 4 vCPUs (Intel Xeon).", "HSE06 ΔSCF core-level binding energy from a ground state and a spin-polarised core-hole run (72 atoms, 9 k-points): 21 min on 16 vCPUs (AMD EPYC).", "r²SCAN single point (18 atoms, 36 k-points): 7 s on 4 vCPUs (AMD EPYC).", "r²SCAN ΔSCF core-level binding energy from a ground state and a spin-polarised core-hole run (72 atoms, 9 k-points): 33 s on 16 vCPUs (AMD EPYC).", "Together these used 5.8 vCPU-hours."]}}